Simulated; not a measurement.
{"formula": "Cu2GeS3", "space_group": "Cc", "property": "the gap and the moments in a hybrid functional", "method": {"name": "a hybrid functional, starting from the crystal as relaxed in r²SCAN", "program": "dft", "settings": {"hybrid": "r2SCAN0"}, "run_in": "r²SCAN0", "as_run": ["The DFT code calculated the crystal as relaxed in r²SCAN, with no atom moved, in r²SCAN0, which has 25% exact exchange at every range, with the rest of exchange and correlation from r²SCAN."], "in_general": "Bands and any moments are made self-consistent in the hybrid from the ground state's magnetic order, with atoms held and without spin–orbit coupling. The less a crystal screens, the more exact exchange it needs. In our tests against 125 nonmagnetic solids' measured gaps, HSE06 was mostly nearer where PBE0 gave under 5 eV, which averaged 0.5 too wide. PBE0 was nearer above. Beyond 6.5 eV both fell short. The DFT code gives the levels and the moments, and our own scripts find the band edges among them."}, "notes": ["The DFT code calculated the crystal as relaxed in r²SCAN, with no atom moved, in r²SCAN0, which has 25% exact exchange at every range, with the rest of exchange and correlation from r²SCAN."], "structure": {"cell": {"a": 6.423, "b": 11.211, "c": 6.443, "beta": 109.05}, "sites": [["Cu", "4a", 0, 0.0848, 0], ["Cu", "4a", 0.0043, 0.2521, 0.4993], ["Ge", "4a", 0.02, 0.4126, 0.0186], ["S", "4a", 0.3796, 0.0824, 0.1328], ["S", "4a", 0.3807, 0.2471, 0.6259], ["S", "4a", 0.384, 0.4155, 0.1243]], "relaxed_in": "r²SCAN", "starting_structure": "a calculated one from the Materials Project"}, "values": {"band_gap_by_r²SCAN0_in_eV": 2.04}, "notes_on_the_results": {"notes": ["Band gap (r²SCAN0): 2.04 eV, direct, at Γ. r²SCAN's own gap is 0.43 eV, and direct."]}, "run_times": {"this_calculation": ["r²SCAN0 single point (12 atoms, 80 k-points): 59 s on 16 vCPUs (Intel Xeon).", "r²SCAN0 single point with band energies (12 atoms, 80 k-points, bands at 5 k-points): 55 s on 16 vCPUs (AMD EPYC).", "Together these used 30 vCPU-minutes."]}}